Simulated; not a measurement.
{"formula": "Pt2Cu2ZnGa2", "space_group": "C2/m", "property": "relaxed structure and formation energy", "method": {"name": "r²SCAN", "program": "our DFT code", "known_error": "On alloys and other crystals with few anions or none in our tests, it missed measured formation enthalpies by 0.05 eV per atom and volumes by 1.5% on average. Its competing phases and elements may have used any of our builds. Put on one zero, their energies agreed within 0.13 meV per atom in nine of ten, but about one magnetic run in fifty ended in another state."}, "notes": ["A learned potential took the relaxation's first steps, and DFT finished it. No distortion of lower symmetry was looked for, except any that an order of spins or orbitals brings, so the crystal may be unstable against one.", "The values with spin–orbit coupling rest on a further run, with no atom moved. All the others leave it out. In our tests on six compounds, our DFT code and VASP differed by 0.01 eV per atom on average in the coupling's effect on the formation energy.", "The hull is built from a list of measured and predicted phases of these elements, in the same method. Most of those were relaxed by a learned potential and then loosely by DFT, which in a few left the potential's cell as it was.", "In our tests the cohesive energies of 22 transition metals missed by 0.4 eV per atom on average, and a compound carries its elements' errors in proportion.", "The states at the Fermi level are averaged over about 0.1 eV.", "The formation energy is relative to fcc Pt, fcc Cu, hcp Zn and α-Ga.", "Our list of phases has no other structure of this formula, so none was compared."], "values": {"formation_energy_eV_per_atom": -0.399, "energy_above_hull_meV_per_atom": 62, "cohesive_energy_eV_per_atom": 4.16, "band_gap_eV": 0.0, "states_at_fermi_level_per_eV_per_atom": 0.21, "unenhanced_sommerfeld_coefficient_mJ_per_K2_per_mol_of_atoms": 0.49, "density_g_per_cm3": 12.43, "volume_Å3_per_atom": 13.78, "magnetic_order": "none", "formation_energy_with_spin_orbit_eV_per_atom": -0.38, "band_gap_with_spin_orbit_eV": 0.0, "states_at_fermi_level_with_spin_orbit_per_eV_per_atom": 0.21, "dimensions_of_bonding": 3, "is_polar": false, "nearest_neighbours_Å": {"Cu–Cu": 2.55, "Pt–Ga": 2.56, "Pt–Zn": 2.64}, "neighbours": {"Pt": "4 Ga (2 at 2.56, 1 at 2.62 and 1 at 2.85 Å), 3 Zn (1 at 2.64 and 2 at 2.66 Å), 3 Cu (1 at 2.70 and 2 at 2.72 Å) and 2 Pt at 2.92 Å [cuboctahedron]", "Cu": "3 Cu (1 at 2.55 and 2 at 2.69 Å), 5 Ga (1 at 2.59, 2 at 2.62 and 2 at 2.78 Å), 3 Pt (1 at 2.70 and 2 at 2.72 Å) and 1 Zn at 2.72 Å [cuboctahedron]", "Zn": "6 Pt (2 at 2.64 and 4 at 2.66 Å), 2 Cu at 2.72 Å and 4 Ga at 2.80 Å [cuboctahedron]", "Ga": "4 Pt (2 at 2.56, 1 at 2.62 and 1 at 2.85 Å), 5 Cu (1 at 2.59, 2 at 2.62 and 2 at 2.78 Å), 1 Ga at 2.79 Å and 2 Zn at 2.80 Å [cuboctahedron]"}, "shortest_distances_of_other_pairs_Å": {"Zn–Zn": 3.86}, "lowest_mixture_of_other_formulas": [{"formula": "PtCu2Zn", "space_group": "P4/mmm", "share_of_atoms": 0.571, "formation_energy_eV_per_atom": -0.333, "structure_is_by_analogy": true}, {"formula": "PtGa2", "space_group": "Fm-3m", "share_of_atoms": 0.429, "formation_energy_eV_per_atom": -0.63, "structure_is_from": "the Materials Project"}], "energy_above_that_mixture_meV_per_atom": 62}, "structure": {"cell": {"a": 7.96, "b": 3.857, "c": 6.4, "beta": 100.98}, "sites": [["Pt", "4i", 0.283, 0, 0.841], ["Cu", "4i", 0.1367, 0, 0.4239], ["Zn", "2a", 0, 0, 0], ["Ga", "4i", 0.4224, 0, 0.2853]], "relaxed_in": "r²SCAN", "before_relaxation": {"source": "a calculated one from the Alexandria database", "space_group": "C2/m", "cell": {"a": 8.037, "b": 3.9, "c": 6.517, "beta": 101.17}, "sites": [["Pt", "4i", 0.2811, 0, 0.8401], ["Cu", "4i", 0.1381, 0, 0.4248], ["Zn", "2a", 0, 0, 0], ["Ga", "4i", 0.424, 0, 0.2838]]}}, "notes_on_the_results": {"notes": ["No lower state came from starting with parallel spins."]}, "run_times": {"relaxation_and_ground_state": ["The learned potential PET-MAD, first guess at the structure, which DFT may not use (7 atoms): 12 s on 4 vCPUs (AMD EPYC).", "Our DFT code, r²SCAN single point, 4 runs (7 atoms): from 11 s (98 k-points, spin-polarised) to 18 s (384 k-points, spin-polarised, light settings) on 4 vCPUs (AMD EPYC), summing to 54 s.", "Our DFT code, r²SCAN single point (7 atoms, 1,024 k-points): 10 s on 16 vCPUs (AMD EPYC).", "Our DFT code, r²SCAN relaxation, 2 runs (7 atoms): 12 s (400 k-points, 7 steps) and 15 s (1,024 k-points, 5 steps) on 16 vCPUs (AMD EPYC).", "Our DFT code, r²SCAN single point with band energies (7 atoms, 450 k-points, bands at 596 k-points): 12 s on 16 vCPUs (AMD EPYC).", "Our DFT code, r²SCAN single point with density of states (7 atoms, 240 k-points, 1,920-point k-mesh for the density of states): 9 s on 16 vCPUs (AMD EPYC).", "Our DFT code, r²SCAN+SOC single point with density of states (7 atoms, 240 k-points, 1,920-point k-mesh for the density of states): 29 s on 16 vCPUs (AMD EPYC).", "Together these used 28 vCPU-minutes."]}}